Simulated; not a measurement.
{"formula": "Sr4GaP4", "space_group": "P4_2/nmc", "property": "orbital make-up of the electronic states", "method": {"name": "r²SCAN+rVV10, with Löwdin's projections of the states", "program": "our DFT code", "known_error": "In our tests on 61 crystals, our DFT code and VASP agreed within 0.05 eV on a centre and 1 point on a share nine times in ten, but another choice of orbitals often changes a share by 10 to 60% of itself, and typically moves a centre by 0.1 eV, or by 0.3 for an early metal's d and 0.7 for a metal's p."}, "notes": ["Our DFT code projects the states on free atoms' orbitals, made orthogonal by Löwdin's method, and our own script averages over energy, so counts and shares are approximate.", "A shell's centre is the mean energy of the middle 80% of its filled states, over all its element's atoms, and its marks are the means around their 10% and 90% points. Its count includes its share of the bonds, so a formally empty shell has one too.", "Energies are from the Fermi level, and states are counted down to −17 eV. A shell may have gaps between its marks, so its centre is a mean and needn't be a level. Weight in a distant band can pull a mark far out, and the centre too.", "Densities of states are of both spins, and are converged to about 5%, except beside narrow peaks and in dips. Those at the Fermi level are averaged over about 0.1 eV, so beside a steep edge they take in its tail.", "The rest of the states lies in shells that aren't named, such as most elements' outer s, or in no orbital, as between the atoms. Most metals' empty p shells aren't projected on, so their neighbours' counts and shares take in part of that weight.", "The empty d shell of Sr is projected on for the shares, and not for the counts.", "The d shell of Sr is wide enough to take in part of the neighbours' states, so its weight at the Fermi level can be too high."], "values": {"filled_shells": {"Ga 4s": {"electrons_per_atom": 1.0, "centre_eV": -7.29, "lower_mark_eV": -10.3, "upper_mark_eV": -4.9}, "Ga 4p": {"electrons_per_atom": 2.1, "centre_eV": null, "lower_mark_eV": null, "upper_mark_eV": -1.9}, "P 3p": {"electrons_per_atom": 4.5, "centre_eV": -1.23, "lower_mark_eV": -3.2, "upper_mark_eV": -0.3}}, "states_at_the_fermi_level_per_eV_per_atom": 0.57, "mean_states_per_eV_per_atom_in_ranges_from_the_fermi_level": {"−1.5 to 0 eV": 0.98, "−0.3 to 0 eV": 0.81, "0 to 0.3 eV": 0.36, "0 to 1.5 eV": 0.082}, "shares_at_the_fermi_level_percent": {"P 3p": 84, "Sr 4d": 13, "the rest": 3}, "states_at_the_fermi_level_per_eV_per_atom_of_its_element": {"Sr 4d": 0.17, "Ga 4s": 0.001, "Ga 4p": 0.005, "P 3p": 1.07}}, "structure": {"origin_choice": 2, "cell": {"a": 8.738, "c": 6.37}, "sites": [["Sr", "8g", 0.25, 0.0179, 0.5608], ["Ga", "2a", 0.75, 0.25, 0.75], ["P", "8g", 0.25, 0.5195, 0.0455]], "relaxed_in": "r²SCAN+rVV10", "starting_structure": "a calculated one from the Alexandria database"}, "ground_state": {"method": "r²SCAN+rVV10", "program": "our DFT code", "energy_above_hull_meV_per_atom": 77, "magnetic_order": "none"}, "notes_on_the_results": {"notes": ["Part of Ga 4p lies far down, among the s bands, which pull its lower mark down to −8.9 eV, and can pull its centre too, which comes out at −4.81 eV, so neither is given as a value.", "Within 1.5 eV of the Fermi level the density of states, per eV and atom and averaged over about 0.1 eV, is highest (1.42) at −0.40 eV. It stays above half of that from −0.97 to −0.12 eV. Unaveraged, it is under 0.002, as in a gap or a very light band, from about +0.38 to +1.13 eV."]}, "run_times": {"this_property": ["Our DFT code, r²SCAN+rVV10 single point with density of states, 2 runs (18 atoms, 96 k-points, 704-point k-mesh for the density of states): 31 to 65 s each on 16 vCPUs.", "Of these, the runs added for the analysis of the shells (methods run: r²SCAN+rVV10) used 17 vCPU-minutes.", "Of these, the runs added for the analysis of the Fermi level (methods run: r²SCAN+rVV10) used 8.3 vCPU-minutes.", "A calculation may also rest on runs that weren't added for it."]}}